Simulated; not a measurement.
{"material": "amorphous ZrO₂", "defect": "Cd in place of Zr", "method": "These results are calculated by density functional theory, in the hybrid HSE06 unless a key names another functional. The film is modelled by 6 periodic cells, with no surface, which were chosen from 12 for a low energy and a wide gap. First the learned potential PET-MAD-S 1.6 quenched them from the melt at about 70 K/ps, with springs to keep hot anions from pairing. r²SCAN then aged each by keeping whichever of over 100 local disturbances lowered it, and r²SCAN+rVV10 relaxed it to zero stress. Plain r²SCAN then relaxed its atoms once more. Each site is a random Zr atom of a cell. The film only relaxes about the defect, and isn't melted or annealed with it, so an impurity that was there during growth may be bonded otherwise. Our plane-wave PAW DFT code relaxed each charge at fixed volume and spin, first in r²SCAN (500 eV) from distorted starts and from the neighbouring charges' structures, and then in HSE06 (450 eV) from the best of those, and at some sites also from the bond that two holes make in the cell with nothing added, at Γ. Spin–orbit coupling and zero-point motion are left out. Charged cells have Kumagai and Oba's correction, and vertical levels that of Gake et al., both in our own code, with the film's dielectric constants from perturbation theory in r²SCAN, at Γ in one to three of its cells. A carrier that is trapped away from the defect gets a point charge of its own, even in a neutral cell. Where such a neutral has one pair and no spin, the defect's point charge is shifted by the dipole of the ions' moves. With a distant carrier the correction is rough, and can be off by more than the error stated below.", "known_error": "In our tests, mostly on vacancies, H and main-group guests in oxides and nitrides, a site's thermodynamic level in HSE06 moved by 0.05 eV in VASP at the same structures (root mean square), by 0.2 in a cell four times as large, and by 0.2 with 60% more starts, which moved a mean of six sites by 0.1. Most hardly moved, and a few by 1 eV or more. Those starts moved HSE06's vertical levels by 0.4 eV, and formation energies in both HSE06 and r²SCAN by 0.2, apart from two sites in Si₃N₄. Where we compared them, HSE06's gaps of such cells lay from about 1.5 eV under measured ones (SiO₂ and AlN) to about 1 over (Nb₂O₅), so whether a level near an edge is in a real film's gap isn't settled.", "check_against_measurements": "In HSE06, eleven vertical levels in amorphous oxides were 0.9 eV from measured absorption, photoemission and detrapping energies (root mean square), which misses our bar of 0.6, though an absorption also has the attraction that these leave out. The error in a change was 1.2 eV, against 2.1 for predicting none. HSE06's thermodynamic levels in two silicate glasses failed against redox potentials in melts: under 80% of pairs were in order, and changes were worse than predicting none. A melt compensates each charge and these cells don't, and the errors follow the defect's charge, by about 1 eV for each unit.", "definitions": "A level is the Fermi level at which two relaxed charges are equal in energy, whatever barrier lies between them. A vertical level keeps the atoms of its first charge, and has no attraction between electron and hole. Each method's edges are its own highest filled and lowest empty levels of the same cell with nothing added. They can be tail states, and they and the film's own traps can lie on the miscoordinated atoms that a fast quench leaves. U is the level at which a charge gains an electron less that at which it loses one. It is given only at sites where every carrier is on or beside the defect, and the spin on the Cd changes in both steps with no bond between anions made or broken, so its mean needn't be the difference of the mean levels. A carrier counts as spread if under about half of it lies in a sphere of 15 atoms' volume. So small a cell can't hold a shallow, hydrogen-like state. A state with no unpaired electron is spin-restricted. Each method has its own state of each charge, which is the lowest that it found before any correction, except that one with a spread carrier has to be 0.7 eV lower to count, and one with a carrier trapped elsewhere 0.5 eV. Charges that weren't tried can be lower, as the film itself can trap further carriers. A bond is any contact within 0.45 Å of the covalent radii's sum that no third atom bridges at over 80°. But two cations, or two anions, that have two N or O neighbours in common count as bonded only if they share a filled orbital near the gap. Formation energies have the Fermi level at the method's own valence edge, and exchange atoms with hcp Cd and ω-Zr. They leave out what the glass itself gained, where undoing the defect shows a gain. If the Cd held all the change, its formal valence would be the charge plus 4. An atom's spin or share is that in its Voronoi cell. Where a state lists contacts between the film's cations, two that have an N or O neighbour in common appear only if they share a filled orbital near the gap. A real bond can be missing from that list.", "charges_tried": ["0", "−1", "−2"], "site": "4 of 6", "place_angstrom": [5.44, 2.51, 7.7], "bonds_of_the_Zr_that_was_there_in_r2scan": "O at 2.05, O at 2.06, O at 2.09, O at 2.19, O at 2.20, O at 2.25, O at 2.35 Å", "the_host_cells_atoms_by_number_of_bonds_in_r2scan": {"O": {"2": 1, "3": 39, "4": 31, "5": 1}, "Zr": {"5": 1, "6": 10, "7": 18, "8": 6, "9": 1}}, "structure_before_relaxing_made_from_the_r2scan_host": {"lattice_angstrom": [[11.041, -0.107, 0.122], [-0.105, 10.782, 0.028], [0.122, 0.026, 10.953]], "positions_angstrom": {"O1": [5.51, 8.08, 8.32], "O2": [8.86, 9.59, 6.84], "O3": [7.61, 2.28, 3.08], "O4": [1.16, 2.98, 8.62], "O5": [11.15, 0.5, 3.02], "O6": [10.38, 8.75, 3.16], "O7": [1.52, 3.02, 2.98], "O8": [6.47, 6.99, 5.69], "O9": [3.62, 4.67, 4.07], "O10": [1.68, 5.75, 6.64], "O11": [10.13, 2.62, 3.97], "O12": [0.01, 10.02, 5.31], "O13": [8.97, 2.96, 6.81], "O14": [3.44, 6.19, 1.74], "O15": [5.95, 10.81, 1.0], "O16": [10.96, 1.45, 0.61], "O17": [1.36, 7.7, 2.43], "O18": [6.65, 10.37, 7.87], "O19": [3.98, 9.47, 10.57], "O20": [6.3, 4.5, 7.44], "O21": [0.98, 7.93, 10.6], "O22": [0.72, 5.46, 1.34], "O23": [4.55, 5.43, 10.55], "O24": [4.47, 9.23, 6.11], "O25": [5.47, 8.26, 1.84], "O26": [9.02, 11.32, 9.09], "O27": [6.74, 1.75, 6.03], "O28": [7.2, 5.17, 1.77], "O29": [3.93, 6.95, 5.13], "O30": [5.68, 6.32, 3.46], "O31": [2.52, 0.99, 10.52], "O32": [7.64, -1.32, 10.39], "O33": [5.76, 2.84, 0.75], "O34": [9.82, 8.29, 8.94], "O35": [1.56, 7.88, 5.03], "O36": [2.75, 9.08, 8.3], "O37": [1.91, 10.08, 1.52], "O38": [4.08, 3.5, 6.29], "O39": [7.22, 4.72, 9.86], "O40": [0.88, 5.55, 4.19], "O41": [8.94, 8.22, 0.98], "O42": [7.56, 8.13, 3.37], "O43": [6.88, 9.59, 5.28], "O44": [6.84, 4.45, 4.73], "O45": [9.06, 0.79, 5.12], "O46": [0.67, 7.89, 7.31], "O47": [8.34, 10.53, 2.71], "O48": [5.5, -0.41, 3.36], "O49": [9.83, 6.15, 10.54], "O50": [5.21, 0.97, 9.47], "O51": [3.99, 3.34, 8.91], "O52": [4.86, 1.91, 4.15], "O53": [9.47, 3.35, 9.7], "O54": [9.57, 6.08, 2.7], "O55": [1.84, 5.56, 9.3], "O56": [7.26, 2.23, 8.6], "O57": [9.19, 7.46, 5.36], "O58": [6.47, 7.07, 10.67], "O59": [8.13, 1.59, 0.54], "O60": [2.18, 0.72, 4.27], "O61": [10.13, 5.5, 7.65], "O62": [3.83, 1.21, 1.72], "O63": [4.37, 0.84, 7.04], "O64": [9.39, 4.86, 4.84], "O65": [3.43, 8.74, 3.34], "O66": [2.5, 3.34, 0.59], "O67": [1.54, 2.87, 5.88], "O68": [10.7, 0.94, 7.19], "O69": [9.55, 3.51, 1.63], "O70": [7.68, 6.7, 8.24], "O71": [0.52, 10.59, 9.18], "O72": [4.08, 5.98, 7.49], "Zr73": [10.72, 9.62, 7.65], "Zr74": [2.8, 7.58, 6.77], "Zr75": [7.3, 9.25, 1.59], "Zr76": [3.0, 2.78, 4.47], "Zr77": [8.45, 4.33, 8.25], "Zr78": [0.15, 6.69, 9.0], "Zr79": [7.26, 0.61, 10.04], "Zr80": [8.38, 7.53, 10.12], "Zr81": [1.66, 1.44, 1.62], "Zr82": [7.89, 3.7, 0.48], "Zr83": [10.78, 4.38, 3.03], "Zr84": [10.85, 1.71, 9.5], "Zr85": [5.32, 11.05, 5.41], "Zr86": [4.04, 9.83, 1.67], "Zr87": [5.87, 1.57, 2.38], "Zr88": [5.1, 5.24, 5.52], "Zr89": [5.41, 8.26, 4.19], "Zr90": [10.85, 6.29, 5.84], "Zr91": [1.23, 9.45, 3.61], "Zr92": [1.96, 9.71, 10.28], "Zr93": [7.88, 6.15, 3.91], "Zr94": [2.4, 4.1, 7.58], "Zr95": [9.0, 9.47, 4.52], "Zr96": [2.4, 5.25, 0.23], "Zr97": [5.48, 6.19, 1.32], "Zr98": [2.59, 6.54, 3.58], "Zr99": [8.26, 3.01, 4.91], "Zr100": [0.26, 1.38, 5.06], "Zr101": [9.49, 1.45, 2.2], "Zr102": [7.15, 8.35, 7.05], "Zr103": [4.1, 2.28, 10.67], "Zr104": [10.69, 7.28, 1.55], "Zr105": [8.44, 0.9, 7.16], "Zr106": [4.62, 9.93, 8.41], "Zr107": [5.67, 6.0, 8.92], "Cd108": [5.44, 2.51, 7.7]}}, "gap_in_hse06_ev": 4.98, "gap_in_r2scan_ev": 3.82, "levels": [{"charges": "0/−1", "above_valence_edge_in_hse06_ev": 1.88, "below_conduction_edge_in_hse06_ev": 3.1, "above_valence_edge_in_r2scan_ev": 0.79, "notes_on_hse06": ["Here a carrier lies mainly on the film's atoms beyond the defect's first neighbours at charge 0, in a trap that the film has anyway or that the defect made."]}, {"charges": "−1/−2", "above_valence_edge_in_hse06_ev": 0.85, "below_conduction_edge_in_hse06_ev": 4.13, "above_valence_edge_in_r2scan_ev": 0.22, "notes_on_hse06": ["Here the spin changes on the atoms beside the Cd, and hardly on the Cd itself."]}, {"charges": "0/−2", "above_valence_edge_in_hse06_ev": 1.36, "below_conduction_edge_in_hse06_ev": 3.61, "above_valence_edge_in_r2scan_ev": 0.5, "notes_on_hse06": ["Here a carrier lies mainly on the film's atoms beyond the defect's first neighbours at charge 0, in a trap that the film has anyway or that the defect made."]}], "vertical_levels": [{"from_charge": "−1", "to_charge": "−2", "above_valence_edge_in_hse06_ev": 2.67, "below_conduction_edge_in_hse06_ev": 2.31}, {"from_charge": "−2", "to_charge": "−1", "above_valence_edge_in_hse06_ev": 0.08, "below_conduction_edge_in_hse06_ev": 4.9}], "states_in_hse06": [{"charge": "0", "unpaired_electrons": 0, "carriers": "some trapped elsewhere in the film", "lowest_of_the_charges_tried_at_fermi_levels": "below 1.36 eV", "formation_energy_in_r2scan_ev": 9.81, "correction_included_in_hse06_ev": 0.19, "bonds_of_the_added_Cd": "O at 2.19, O at 2.24, O at 2.29, O at 2.30, O at 2.32, O at 2.41 Å", "new_bonds_between_anions": ["O6–O17 at 1.45 Å"], "trapped_pairs": [{"what": "two holes, in a new bond", "mainly_on": [{"atom": "O6", "from_the_added_atom_angstrom": 8.8, "bonds": "O at 1.46, Zr at 2.12, Zr at 2.18 Å"}, {"atom": "O17", "from_the_added_atom_angstrom": 8.5, "bonds": "O at 1.46, Zr at 2.11, Zr at 2.28, Zr at 2.30 Å"}]}], "other_minima": [{"uncorrected_energy_over_this_in_hse06_ev": 0.4, "unpaired_electrons": 0}, {"uncorrected_energy_over_this_in_hse06_ev": 0.85, "unpaired_electrons": 2}, {"uncorrected_energy_over_this_in_hse06_ev": 0.92, "unpaired_electrons": 0, "carriers": "on or beside the defect"}, {"uncorrected_energy_over_this_in_hse06_ev": 1.15, "unpaired_electrons": 2}], "unpaired_electrons_tried_in_either_method": [0, 2], "starts": {"HSE06": 6, "r²SCAN": 22}, "largest_force_ev_per_angstrom": 0.035, "relaxed_positions_of_atoms_that_moved_over_0.15_angstrom": {"O1": [5.41, 8.15, 8.43], "O6": [10.94, 8.49, 2.84], "O10": [1.6, 5.81, 6.77], "O14": [3.35, 6.36, 1.71], "O17": [1.08, 7.78, 2.45], "O20": [6.37, 4.75, 7.41], "O24": [4.68, 9.17, 6.14], "O27": [6.83, 1.71, 5.91], "O38": [3.93, 3.7, 6.25], "O47": [8.58, 10.38, 2.69], "O50": [5.22, 0.81, 9.66], "O51": [3.8, 3.39, 8.97], "O57": [9.36, 7.49, 5.14], "O60": [2.21, 0.67, 4.42], "O70": [7.59, 6.96, 8.24], "Zr78": [0.18, 6.67, 8.85], "Zr91": [1.44, 9.64, 3.73], "Zr102": [6.9, 8.49, 7.06], "Zr104": [10.61, 7.03, 1.24], "Cd108": [5.43, 2.64, 7.63]}}, {"charge": "−1", "unpaired_electrons": 1, "carriers": "on or beside the defect", "formation_energy_in_r2scan_ev": 10.6, "correction_included_in_hse06_ev": 0.1, "bonds_of_the_added_Cd": "O at 2.16, O at 2.23, O at 2.24, O at 2.28, O at 2.38, O at 2.51 Å", "atoms_with_most_spin": [{"atom": "O24", "spin": 0.48, "from_the_added_atom_angstrom": 4.4, "bonds": "Zr at 2.20, Zr at 2.34, Zr at 2.44, Zr at 2.62 Å"}, {"atom": "O63", "spin": 0.48, "from_the_added_atom_angstrom": 2.5, "bonds": "Zr at 2.06, Zr at 2.14, Cd at 2.51 Å"}], "other_minima": [{"uncorrected_energy_over_this_in_hse06_ev": -0.27, "unpaired_electrons": 1, "carriers": "some trapped elsewhere in the film"}, {"uncorrected_energy_over_this_in_hse06_ev": 0.32, "unpaired_electrons": 1, "carriers": "some trapped elsewhere in the film"}, {"uncorrected_energy_over_this_in_hse06_ev": 2.36, "unpaired_electrons": 1, "carriers": "some trapped elsewhere in the film"}], "unpaired_electrons_tried_in_either_method": [1], "starts": {"HSE06": 6, "r²SCAN": 14}, "largest_force_ev_per_angstrom": 0.019, "relaxed_positions_of_atoms_that_moved_over_0.15_angstrom": {"O20": [6.37, 4.71, 7.38], "O24": [4.31, 9.35, 6.21], "O27": [6.82, 1.67, 5.91], "O28": [7.07, 5.03, 1.64], "O33": [5.8, 2.7, 0.62], "O36": [2.76, 8.96, 8.39], "O50": [5.19, 0.75, 9.57], "O51": [3.82, 3.32, 8.94], "O63": [4.2, 0.56, 6.99], "Zr93": [7.94, 6.2, 4.05], "Cd108": [5.47, 2.63, 7.62]}}, {"charge": "−2", "unpaired_electrons": 0, "lowest_of_the_charges_tried_at_fermi_levels": "above 1.36 eV", "formation_energy_in_r2scan_ev": 10.82, "correction_included_in_hse06_ev": 0.31, "bonds_of_the_added_Cd": "O at 2.17, O at 2.25, O at 2.27, O at 2.31, O at 2.32, O at 2.43 Å", "unpaired_electrons_tried_in_either_method": [0], "starts": {"HSE06": 2, "r²SCAN": 9}, "largest_force_ev_per_angstrom": 0.011, "relaxed_positions_of_atoms_that_moved_over_0.15_angstrom": {"O19": [3.89, 9.38, 10.66], "O20": [6.39, 4.74, 7.41], "O24": [4.68, 9.16, 6.15], "O27": [6.87, 1.7, 5.9], "O28": [7.08, 5.04, 1.69], "O33": [5.8, 2.71, 0.64], "O38": [3.95, 3.65, 6.25], "O50": [5.18, 0.77, 9.61], "O51": [3.8, 3.35, 8.98], "O70": [7.66, 6.94, 8.26], "Zr102": [7.0, 8.48, 7.04]}}]}